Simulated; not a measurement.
{"formula": "Zr3Si2", "space_group": "P4/mbm", "property": "phonon-limited electrical resistivity", "method": {"name": "Harmonic phonons and their coupling to the electrons by linear response in r²SCAN, without spin–orbit coupling, and then the Boltzmann equation, whose result our own script scales to the converged plasma energy", "program": "dft", "known_error": "In our tests it gave 0.35 to 1.6 times the measured resistivities of 37 compounds, and typically 0.85 times."}, "notes": ["The mesh of phonons stands for a supercell 12 Å wide. The electrons' smearing of 0.4 eV, with which the phonons were calculated, can hide a weak charge-density wave. For the sums over the Fermi surface, the phonons and their coupling were interpolated onto a much denser mesh.", "The resistivity that is given without an axis is the inverse of the conductivity's mean over directions, the mean free path is a mean too, and the plasma energy a root mean square.", "In our tests on 20 superconductors, λ in r²SCAN was typically 1.5 times the value inferred from experiment."], "caution": "Some of these results are doubtful; see the notes after them.", "values": {"resistivity_300K_microohm_cm": 34, "resistivity_by_axis_300K_microohm_cm": {"a": 36, "c": 31}, "resistivity_rise_300K_percent_per_K": 0.38, "resistivity_77K_microohm_cm": 4.2, "resistivity_of_8nm_wire_along_best_of_three_axes_300K_microohm_cm": 45, "current_weighted_mean_free_path_300K_nm": 4.6, "drude_lifetime_300K_fs": 11, "electronic_thermal_conductivity_by_wiedemann_franz_300K_W_per_m_K": 21, "plasma_energy_eV": 3.5, "plasma_energy_by_axis_eV": {"a": 3.4, "c": 3.8}, "root_mean_square_fermi_speed_1e6_m_per_s": 0.34, "states_of_both_spins_at_fermi_level_per_eV_per_atom": 0.78, "electron_phonon_coupling_lambda": 0.41, "transport_electron_phonon_coupling": 0.41, "phonon_energy_below_which_half_of_the_transport_coupling_lies_meV": 21, "phonon_energy_below_which_half_of_the_resistivity_at_77K_lies_meV": 19}, "structure": {"cell": {"a": 7.106, "c": 3.707}, "sites": [["Zr", "2a", 0, 0, 0], ["Zr", "4h", 0.1739, 0.6739, 0.5], ["Si", "4g", 0.3781, 0.8781, 0]], "relaxed_in": "r²SCAN", "starting_structure": "a calculated one from the Materials Project"}, "ground_state": {"method": "r²SCAN", "program": "dft", "energy_above_hull_meV_per_atom": 0, "magnetic_order": "none"}, "notes_on_the_results": {"notes": ["In μΩ cm, the resistivity is 1207 times the transport coupling, λ_tr, over the square of the plasma energy in eV, times 0.93 for how fully 300 K excites the phonons, and times 0.93 for the rest: the current favours the states that scatter least, and the bands change within kT of the Fermi level. The rise with temperature and the value at 77 K are by Ziman's formula, which at 77 K lay 10 to 80% above the full Boltzmann equation in our tests.", "The wire is a square one along c, the best of three directions at right angles, whose walls scatter every electron diffusely. Wires in other directions may differ: in our two tests on cubic metals, they gave up to 7% more in NiAl, and about twice as much in ReO₃.", "The mean free path isn't scaled to the converged plasma energy, and its convergence with the mesh for the Fermi surface wasn't checked. With an eighth of the points on the mesh for the Fermi surface, the resistivity comes out within 1%, and the wire's differs by under 1%. The full mesh's density of states is within 3% of the converged one. The phonons' own mesh wasn't refined. At q = (0.5, 0, 0) and q = (0.5, 0, 0.5) in the reciprocal axes of the cell that is given, where a distortion would double the primitive cell, the phonons are merely interpolated, so an instability there could be missed."]}, "run_times": {"this_property": ["r²SCAN single point, 2 runs (10 atoms): 5 s (48 k-points) and 11 s (450 k-points) on 4 vCPUs (AMD EPYC).", "r²SCAN relaxation (10 atoms, 192 k-points, 2 steps): 10 s on 4 vCPUs (AMD EPYC).", "r²SCAN DFPT electron–phonon coupling with its ground state, Boltzmann resistivity and Eliashberg equations (10 atoms, 216 k-points, 8-point q-mesh, 4,096-point fine k- and q-mesh): 46 min on 60 vCPUs (Intel Xeon).", "Together these used 46 vCPU-hours."]}}